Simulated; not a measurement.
{"formula": "Sc2WO6", "space_group": "P4_2/mnm", "property": "point defect", "of": {"defect": "interstitial O"}, "method": {"name": "HSE06 supercell at one k-point, with the atoms held where r²SCAN left them after a search in PBEsol, and corrected for its size", "program": "VASP 6.6.1, with our DFT code for the band gap and the permittivities, and pydefect 0.10.1 for the correction"}, "notes": ["Charges from 0 to −2 were calculated, in a supercell of 72 atoms whose images lie 9.5 Å apart. There, at one mean-value k-point, away from Γ, VASP relaxed nine defect structures with PBEsol, and then, with r²SCAN, the best at each charge that the defect held. A relaxation stops, often at its first step in the second functional, once it is predicted to gain under 4 meV more in the first or 8 meV in the second, and that gain is counted. One that runs out of steps may have up to 50 meV left. The size correction (after Kumagai and Oba) uses a static permittivity of 34.", "Only its likeliest places were calculated, so a lower one may have been missed. Only the nearest neighbours are listed, so longer bonds may be left out.", "In such a compound of W, HSE06's gap may be too wide as well as too narrow, and the levels' depths err with it.", "The remaining notes are on the crystal's structure and ground state.", "The gap in r²SCAN is typically 20 to 30% too narrow, by our tests.", "With spin–orbit coupling a gap in r²SCAN is usually too narrow, so it needn't be nearer the real one than the gap without."], "caution": "Some of these results are doubtful; see the notes after them.", "structure": {"cell": {"a": 4.755, "c": 9.333}, "sites": [["Sc", "4e", 0, 0, 0.3336], ["W", "2a", 0, 0, 0], ["O", "4f", 0.2875, 0.2875, 0], ["O", "8j", 0.3102, 0.3102, 0.347]], "relaxed_in": "r²SCAN", "starting_structure": "a calculated one from the Alexandria database"}, "values": {"host_band_gap_eV": 3.93, "stable_charges": [0, -2], "further_charges_may_be_stable": true, "transition_levels": [{"charges": "0/-2", "above_valence_band_eV": 2.18, "below_conduction_band_eV": 1.75}]}, "ground_state": {"method": "r²SCAN", "program": "our DFT code", "energy_above_hull_meV_per_atom": 9, "magnetic_order": "none"}, "notes_on_the_results": {"notes": ["VASP then ran HSE06 on three of the defect's structures and on the perfect cell, with the atoms held. Those are the states that were stable in r²SCAN or might become so, and the hybrid hasn't tested any other charge. The valence-band top is the perfect cell's highest level, moved by r²SCAN's step from its k-point to the true top, and the gap of 3.9 eV is HSE06's by our DFT code. These values leave out spin–orbit coupling, which narrows the ground state's gap by 0.10 eV.", "As the Fermi level rises through the gap, the defect's charge goes from 0 to −2. (0/−2) lies 2.18 eV above the valence-band top and 1.75 eV below the conduction-band bottom. It takes more than one electron at once (negative U), and there the charge −1 lies 0.57 eV higher. No positive state was found to be stable in the gap.", "Counting from the valence-band top, the study from r²SCAN's energies, in the same gap, has (0/−2) at 1.98 eV.", "At a charge of −2, it has 4 Sc at 2.17 Å and 4 O at 2.40 Å. At a charge of 0, it has 1 O at 1.49 Å.", "At a charge of 0, HSE06 leaves a force of 1.1 eV/Å, net of any in the perfect cell, on an atom, so that state might gain up to some tenths of an eV by relaxing.", "No run was made at a positive charge, since the search stops where PBEsol shows no level of the defect's own for more holes, so such a state isn't ruled out.", "The remaining notes are on the crystal's structure and ground state.", "The crystal lies 9 meV per atom above another structure of this formula, one built by analogy with a form of Sc₂TeO₆, in space group P321."], "on_the_method": {"known_error": "This sort of defect wasn't checked systematically, but donors' levels deeper than 0.1 eV were 0.3 eV from measured ones on average, and anion vacancies' 0.5 eV."}}, "run_times": {"this_property": ["Our DFT code, r²SCAN single point (18 atoms, 75 k-points): 6 s on 4 vCPUs (AMD EPYC).", "Our DFT code, HSE06 single point with band energies (18 atoms, 75 k-points, bands at 3 k-points): 92 s on 16 vCPUs (AMD EPYC).", "Our DFT code, r²SCAN single point with band energies (18 atoms, 108 k-points, bands at 4 k-points): 9 s on 4 vCPUs (AMD EPYC).", "Our DFT code, r²SCAN DFPT Γ-point phonons, permittivity and Born charges with their ground state (18 atoms, 64 k-points, further k-points of its own for the field's response): 36 s on 16 vCPUs (AMD EPYC).", "pydefect, finite-size charge corrections, 8 runs: 2 to 3 s each on 4 vCPUs, summing to 21 s.", "Its runs, timed or not, include those on the perfect crystal, and the semilocal search for the defect's structures."]}}